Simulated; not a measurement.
{"formula": "La3AsS6", "space_group": "Cmc2_1", "property": "dielectric response", "method": {"name": "r²SCAN perturbation theory for the field, and r²SCAN+rVV10 finite displacements for the vibrations, at 0 K", "program": "dft", "known_error": "In our tests against measurements, in r²SCAN, electronic permittivities of main-group and closed-shell compounds were typically 4% too high (65 crystals), and static ones under 20 were 4% off (85, mostly measured at room temperature)."}, "notes": ["The indices and the reflectance, at normal incidence, hold well below the gap and above the vibrations, and the polarisability is by Clausius and Mossotti's relation. A single permittivity is a mean over directions, and the single index and the reflectance follow from the mean electronic permittivity. The principal indices are listed lowest first, and the birefringence is their spread.", "Tensors have x along a and y in the plane of a and b, and a Born tensor is that of the atom at its site's listed position, with a row for each direction of the field. An element's sites are numbered in the structure's order.", "The listed frequencies are harmonic, at Γ and transverse, with each degenerate set given once. Stability away from Γ wasn't calculated.", "The static permittivity is for a cell that keeps its shape, so it leaves out any part from a piezoelectric strain.", "The remaining notes are on the crystal's structure and ground state.", "The gap in r²SCAN+rVV10 is typically 20 to 30% too narrow, by our tests."], "structure": {"cell": {"a": 11.015, "b": 13.647, "c": 7.196}, "sites": [["La", "4a", 0, 0.103, 0], ["La", "8b", 0.1879, 0.3976, 0.0655], ["As", "4a", 0, 0.3217, 0.6349], ["S", "4a", 0, 0.2792, 0.2089], ["S", "4a", 0, 0.4722, 0.7977], ["S", "8b", 0.1586, 0.2445, 0.7728], ["S", "8b", 0.1621, 0.0202, 0.2825]], "relaxed_in": "r²SCAN+rVV10", "starting_structure": "a calculated one from the Alexandria database"}, "values": {"static_permittivity": 13.4, "electronic_permittivity": 6.13, "ionic_permittivity": 7.28, "refractive_index": 2.48, "principal_refractive_indices": [2.459, 2.468, 2.498], "birefringence": 0.039, "reflectance_below_the_gap": 0.18, "electronic_polarisability_Å3_per_formula_unit": 40.7, "static_permittivity_tensor": [[13.7, 0, 0], [0, 13.2, 0], [0, 0, 13.3]], "electronic_permittivity_tensor": [[6.05, 0, 0], [0, 6.09, 0], [0, 0, 6.24]], "born_charges_e": [{"site": "La1", "mean": 4.01, "tensor": [[3.35, 0, 0], [0, 4.63, -0.06], [0, 0.16, 4.06]]}, {"site": "La2", "mean": 4.06, "tensor": [[4.55, 0.71, 0.48], [0.39, 3.67, -0.03], [0.25, -0.1, 3.95]]}, {"site": "As", "mean": 2.43, "tensor": [[2.41, 0, 0], [0, 2.4, 0.07], [0, 0.28, 2.48]]}, {"site": "S1", "mean": -2.91, "tensor": [[-2.77, 0, 0], [0, -3.14, -0.38], [0, -0.02, -2.82]]}, {"site": "S2", "mean": -2.23, "tensor": [[-1.98, 0, 0], [0, -2.35, -0.2], [0, -0.21, -2.35]]}, {"site": "S3", "mean": -2.01, "tensor": [[-2.2, 0.76, -0.24], [0.72, -2.11, -0.05], [-0.05, -0.02, -1.72]]}, {"site": "S4", "mean": -2.7, "tensor": [[-2.85, -0.11, -0.25], [-0.06, -2.33, -0.07], [-0.04, -0.12, -2.92]]}], "infrared_active_frequencies_cm-1": [58, 58, 64, 75, 78, 80, 87, 91, 93, 103, 107, 117, 124, 137, 141, 148, 164, 168, 173, 177, 182, 191, 192, 195, 197, 202, 205, 216, 218, 222, 224, 229, 236, 244, 257, 264, 270, 274, 282, 294, 297, 322, 356, 356], "permittivity_that_each_adds": [0.01, 0.0, 0.03, 0.01, 0.09, 0.0, 0.02, 0.03, 0.29, 0.02, 0.13, 0.2, 0.1, 0.0, 0.29, 0.31, 0.0, 0.02, 0.28, 0.03, 0.12, 0.65, 0.98, 0.0, 0.83, 0.04, 0.41, 0.4, 0.38, 0.28, 0.55, 0.0, 0.0, 0.05, 0.22, 0.01, 0.01, 0.02, 0.15, 0.01, 0.06, 0.19, 0.06, 0.02], "other_optical_frequencies_cm-1": [28, 63, 83, 98, 104, 150, 181, 199, 201, 217, 238, 271, 336], "highest_polar_longitudinal_frequency_cm-1": 366}, "ground_state": {"method": "r²SCAN+rVV10", "program": "dft", "energy_above_hull_meV_per_atom": 69, "magnetic_order": "none"}, "notes_on_the_results": {"notes": ["Of the 7.28 that the ions add to the mean permittivity, 0.98 comes from the vibration at 192 cm⁻¹ (kinetic energy 81% S and 18% La), 0.83 from that at 197 cm⁻¹ (68% S and 30% La) and 0.65 from that at 191 cm⁻¹ (75% S and 22% La). The lowest vibration that adds 0.1 or more is at 93 cm⁻¹ (60% La, 23% S and 17% As), and adds 0.29. The polar vibrations' mean frequency, weighted by what each adds and taken over inverse squares, is 169 cm⁻¹.", "The lowest optical vibration's kinetic energy is 47% As, 39% S and 15% La, and the highest one's 81% S and 19% As."]}, "run_times": {"this_property": ["r²SCAN+rVV10 finite-difference Γ-point phonons with their ground state (20 atoms, 36 k-points): 14 s on one H100 GPU.", "r²SCAN DFPT permittivity and Born charges with their ground state (20 atoms, 36 k-points, further k-points of its own for the field's response): 2.6 min on 4 vCPUs (Intel Xeon Platinum 8488C).", "Together these used 11 vCPU-minutes and 14 s of an H100."]}}